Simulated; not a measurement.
{"material": "amorphous Zn₀.₈Zr₀.₂O₁.₂ on GaN", "family": "amorphous insulators on GaN and silicon carbide", "design": {"channel": "GaN", "host": "Zn", "guest": "Zr", "share": 0.2, "nitrogen": 0}, "what": "one cell of amorphous Zn₀.₈Zr₀.₂O₁.₂", "formula": "Zn48Zr12O72", "method": "Quenched from the melt with the learned potential PET-MAD, which also gave the vibrations, and relaxed with its cell in r²SCAN (our DFT code). The gap with vibrations is from one snapshot, so its difference from the gap at rest is noisy. A gap is at Γ. It passes over one filled level for every 20 anions, and up to as many empty ones that are spread over fewer than ten atoms. The optical permittivity is from r²SCAN in VASP.", "check_against_measurements": {"summary": "Barriers for holes were compared with 18 photoemission values from three groups, mostly of simple oxides on GaN. A change of insulator within one group's values was 0.63 eV off, against 1.03 eV for predicting no change, but among the metal oxides alone it was hardly better than predicting no change. Barriers for electrons failed the same check (1.6 eV off, no better than no change), and oxynitrides, the interface's own dipole and the other properties are unchecked.", "properties": {"barrier for holes": {"bar": "missed, with an error in a change of 0.63 eV, where 0.5 was allowed and predicting no change gives 1.03", "least_change_taken_as_resolved": "0.65 eV"}}, "failed": {"barrier for electrons": "an error in a change of 1.63 eV, against a bar of 0.50 and 1.60 for predicting no change"}}, "known_limit": "Against 12 measured cases on GaN and SiC, ten of this method's conduction edges were within about 0.8 eV, as often high as low. MgO's was about 3 eV too low, and that of an oxide of Al and Ti 1.5 eV too high. So a change in the barrier for electrons between insulators was no better than predicting none.", "caveats": ["By our own rule, a cell is partly crystallised if its cations' strongest Bragg peak is over half a perfect crystal's. Glassy ones have 0.15 to 0.4 of it, and some lie between.", "The hybrid's gaps of these glasses can miss those of real films by about 2 eV either way. Silica's is 9.9 eV against a measured 8.9 (Afanas'ev and Stesmans, 2000), and MgO's barriers on GaN are 2.3 eV for holes and 0.1 for electrons, against a measured 1.2 and 2.8 (Supardan and colleagues, 2019)."], "quench_ps": 15.3, "partly_crystallised": false, "density_g_cm3": 5.357, "optical_permittivity_zz": 4.112, "gap_ev": {"r2scan": 2.157, "hse06": 3.371, "dielectric_dependent_pbe0": 4.032, "dielectric_dependent_pbe0_with_vibrations": 3.814}, "cations": {"Zn": {"anions_around": 3.896, "median_bond_angstrom": 1.982}, "Zr": {"anions_around": 6.083, "median_bond_angstrom": 2.103}}, "largest_force_left_ev_angstrom": 0.039, "structure_from_learned_potential": {"lattice_angstrom": [[11.856, 0.0, 0.0], [0.0, 11.856, 0.0], [0.0, 0.0, 11.856]], "sites_fractional": [["O", 0.4051, 0.5826, 0.0333], ["O", 0.7332, 0.586, 0.2358], ["O", 0.2305, 0.6105, 0.2854], ["Zn", 0.8662, 0.6812, 0.1966], ["Zn", 0.9666, 0.3802, 0.3476], ["Zr", 0.7546, 0.2596, 0.4438], ["O", 0.8813, 0.2319, 0.3369], ["O", 0.1701, 0.4482, 0.0891], ["Zn", 0.1715, 0.5311, 0.4285], ["O", 0.6155, 0.7827, 0.0226], ["Zn", 0.3925, 0.1908, 0.6006], ["Zr", 0.167, 0.3387, 0.9435], ["O", 0.8824, 0.6818, 0.8833], ["Zn", 0.9379, 0.0306, 0.8182], ["Zr", 0.5698, 0.8685, 0.8767], ["O", 0.2529, 0.9822, 0.8198], ["Zn", 0.4701, 0.7266, 0.0961], ["Zn", 0.0108, 0.1484, 0.2848], ["O", 0.8621, 0.43, 0.4643], ["Zn", 0.4388, 0.2839, 0.8747], ["Zn", 0.9579, 0.7165, 0.4874], ["Zn", 0.1734, 0.3507, 0.2258], ["O", 0.8471, 0.698, 0.6019], ["Zn", 0.0053, 0.9515, 0.5962], ["O", 0.7625, 0.2561, 0.0846], ["O", 0.4515, 0.5055, 0.403], ["Zn", 0.554, 0.509, 0.2716], ["O", 0.2317, 0.4284, 0.8167], ["O", 0.2985, 0.6331, 0.7666], ["O", 0.0505, 0.4488, 0.6789], ["O", 0.0063, 0.6448, 0.1027], ["O", 0.1247, 0.3882, 0.3749], ["O", 0.6731, 0.5695, 0.7337], ["O", 0.8143, 0.4046, 0.7627], ["O", 0.7261, 0.5284, 0.0014], ["Zr", 0.4343, 0.886, 0.5659], ["O", 0.6851, 0.3712, 0.321], ["Zn", 0.2984, 0.5326, 0.1507], ["Zr", 0.6162, 0.4086, 0.7334], ["Zn", 0.3564, 0.5326, 0.8796], ["Zr", 0.2604, 0.8057, 0.8167], ["O", 0.0396, 0.0705, 0.6925], ["Zn", 0.7008, 0.8908, 0.1407], ["Zn", 0.7577, 0.2127, 0.6864], ["O", 0.5175, 0.9509, 0.7093], ["O", 0.3377, 0.0328, 0.5792], ["O", 0.6985, 0.8563, 0.2964], ["O", 0.3885, 0.8584, 0.1518], ["O", 0.4984, 0.4399, 0.8647], ["Zn", 0.0304, 0.7149, 0.9548], ["O", 0.3268, 0.2983, 0.0054], ["Zn", 0.5823, 0.4687, 0.4976], ["Zr", 0.7062, 0.9619, 0.6752], ["O", 0.1084, 0.6471, 0.5299], ["Zn", 0.3981, 0.5865, 0.63], ["Zn", 0.2423, 0.1096, 0.1987], ["O", 0.0923, 0.8534, 0.2098], ["O", 0.9473, 0.6568, 0.3381], ["Zn", 0.9258, 0.1276, 0.0379], ["O", 0.6649, 0.3419, 0.5712], ["O", 0.6676, 0.6109, 0.4608], ["Zn", 0.1029, 0.944, 0.3473], ["O", 0.3919, 0.2234, 0.4442], ["O", 0.1181, 0.2086, 0.1743], ["Zn", 0.421, 0.0067, 0.0755], ["O", 0.264, 0.4982, 0.5717], ["O", 0.3378, 0.7928, 0.4288], ["O", 0.4874, 0.4507, 0.6356], ["Zn", 0.2411, 0.1047, 0.4643], ["Zn", 0.9651, 0.9101, 0.114], ["O", 0.6488, 0.2456, 0.7998], ["O", 0.6768, 0.7973, 0.7627], ["Zn", 0.6579, 0.9651, 0.4064], ["Zn", 0.2248, 0.8586, 0.1045], ["O", 0.8382, 0.8083, 0.098], ["Zr", 0.4419, 0.2871, 0.1258], ["O", 0.3413, 0.3805, 0.2348], ["Zn", 0.1552, 0.0413, 0.9462], ["O", 0.1358, 0.1903, 0.8773], ["Zn", 0.3616, 0.3734, 0.4011], ["O", 0.5057, 0.0223, 0.9404], ["Zn", 0.0279, 0.1831, 0.5634], ["Zn", 0.4928, 0.1254, 0.3548], ["Zn", 0.7597, 0.6998, 0.9974], ["O", 0.1747, 0.7849, 0.9679], ["O", 0.0822, 0.7241, 0.7652], ["O", 0.2557, 0.0183, 0.0665], ["O", 0.5611, 0.416, 0.1386], ["Zr", 0.6674, 0.6976, 0.6166], ["O", 0.7165, 0.0967, 0.5746], ["O", 0.6965, 0.0033, 0.8432], ["O", 0.1914, 0.2199, 0.5975], ["Zn", 0.6421, 0.7124, 0.3229], ["Zn", 0.4091, 0.041, 0.8015], ["O", 0.0008, 0.9883, 0.9665], ["Zn", 0.5609, 0.5097, 0.0006], ["Zn", 0.2058, 0.3645, 0.6572], ["O", 0.2858, 0.8253, 0.6464], ["O", 0.3808, 0.1962, 0.7568], ["Zr", 0.6711, 0.1384, 0.9528], ["Zn", 0.1962, 0.1158, 0.7313], ["O", 0.6867, 0.0414, 0.0921], ["Zn", 0.9115, 0.7587, 0.7397], ["O", 0.4892, 0.9688, 0.413], ["O", 0.5407, 0.2365, 0.9972], ["O", 0.071, 0.0932, 0.4293], ["O", 0.9148, 0.0578, 0.1823], ["O", 0.8544, 0.1606, 0.8939], ["O", 0.6523, 0.8635, 0.5441], ["O", 0.4154, 0.8032, 0.8818], ["O", 0.6642, 0.1293, 0.3505], ["Zn", 0.1979, 0.7881, 0.5161], ["Zn", 0.9057, 0.4133, 0.6193], ["Zn", 0.8911, 0.3147, 0.8713], ["O", 0.0512, 0.8586, 0.4795], ["Zn", 0.0895, 0.6871, 0.2425], ["O", 0.877, 0.9193, 0.7023], ["O", 0.8828, 0.2475, 0.5862], ["Zr", 0.7487, 0.409, 0.1609], ["O", 0.2545, 0.0108, 0.3267], ["O", 0.4926, 0.7141, 0.6006], ["O", 0.9101, 0.4296, 0.2], ["O", 0.5019, 0.6658, 0.2486], ["O", 0.0008, 0.3896, 0.9527], ["Zn", 0.7615, 0.1322, 0.2125], ["Zn", 0.3777, 0.9014, 0.3087], ["O", 0.4254, 0.1346, 0.1999], ["Zr", 0.1451, 0.5844, 0.6876], ["Zn", 0.3787, 0.6531, 0.3591], ["Zn", 0.8094, 0.5572, 0.3857], ["Zn", 0.0078, 0.4858, 0.0842], ["Zn", 0.8024, 0.546, 0.8427]]}, "structure_after_r2scan": {"lattice_angstrom": [[11.725, -0.108, 0.071], [-0.108, 12.11, 0.107], [0.071, 0.107, 11.758]], "sites_fractional": [["O", 0.4081, 0.583, 0.0307], ["O", 0.7273, 0.5747, 0.2393], ["O", 0.2304, 0.6107, 0.2808], ["Zn", 0.8608, 0.6736, 0.1931], ["Zn", 0.9671, 0.3763, 0.354], ["Zr", 0.7527, 0.2502, 0.4524], ["O", 0.8884, 0.2284, 0.3542], ["O", 0.1685, 0.4436, 0.089], ["Zn", 0.1707, 0.5327, 0.4281], ["O", 0.6148, 0.7853, 0.0193], ["Zn", 0.3972, 0.194, 0.5964], ["Zr", 0.1672, 0.3434, 0.9402], ["O", 0.8812, 0.6868, 0.8789], ["Zn", 0.9364, 0.0339, 0.817], ["Zr", 0.569, 0.8728, 0.8753], ["O", 0.2516, 0.9817, 0.8212], ["Zn", 0.4627, 0.7308, 0.0883], ["Zn", 0.0068, 0.1383, 0.2969], ["O", 0.8594, 0.4288, 0.4664], ["Zn", 0.4408, 0.2796, 0.8739], ["Zn", 0.9578, 0.7158, 0.486], ["Zn", 0.1712, 0.3472, 0.229], ["O", 0.8475, 0.7038, 0.6044], ["Zn", 0.0096, 0.9639, 0.5869], ["O", 0.762, 0.2496, 0.0899], ["O", 0.4581, 0.5092, 0.3938], ["Zn", 0.5503, 0.5237, 0.2531], ["O", 0.2315, 0.4352, 0.8117], ["O", 0.301, 0.6385, 0.7661], ["O", 0.0528, 0.447, 0.6772], ["O", 0.0034, 0.6367, 0.1029], ["O", 0.1264, 0.3909, 0.3788], ["O", 0.6716, 0.5742, 0.7361], ["O", 0.8119, 0.4117, 0.7657], ["O", 0.7261, 0.5342, 0.9992], ["Zr", 0.4354, 0.8862, 0.5629], ["O", 0.6844, 0.353, 0.3239], ["Zn", 0.2966, 0.5296, 0.1487], ["Zr", 0.6185, 0.4128, 0.7328], ["Zn", 0.3609, 0.5338, 0.8745], ["Zr", 0.2571, 0.8083, 0.8158], ["O", 0.047, 0.0723, 0.6954], ["Zn", 0.7011, 0.8844, 0.1351], ["Zn", 0.7554, 0.2127, 0.6959], ["O", 0.518, 0.9503, 0.7057], ["O", 0.3461, 0.0374, 0.5772], ["O", 0.7041, 0.8487, 0.2924], ["O", 0.3856, 0.8615, 0.1469], ["O", 0.4974, 0.4359, 0.8651], ["Zn", 0.0239, 0.715, 0.958], ["O", 0.3261, 0.3015, 0.0043], ["Zn", 0.5868, 0.4671, 0.4912], ["Zr", 0.7091, 0.9642, 0.67], ["O", 0.1072, 0.6447, 0.5303], ["Zn", 0.4025, 0.5907, 0.6267], ["Zn", 0.2425, 0.1083, 0.2055], ["O", 0.0874, 0.8485, 0.2074], ["O", 0.9429, 0.6566, 0.3372], ["Zn", 0.9254, 0.1281, 0.0398], ["O", 0.6653, 0.3429, 0.5741], ["O", 0.6705, 0.6136, 0.4647], ["Zn", 0.0992, 0.933, 0.3448], ["O", 0.4218, 0.2341, 0.4443], ["O", 0.1177, 0.2039, 0.1901], ["Zn", 0.4186, 0.0113, 0.0743], ["O", 0.2663, 0.5064, 0.571], ["O", 0.3376, 0.7888, 0.4271], ["O", 0.4918, 0.4591, 0.6326], ["Zn", 0.2296, 0.0849, 0.4775], ["Zn", 0.9608, 0.9115, 0.1144], ["O", 0.6452, 0.2513, 0.8053], ["O", 0.6761, 0.8028, 0.7619], ["Zn", 0.6594, 0.9571, 0.3959], ["Zn", 0.2214, 0.8628, 0.1003], ["O", 0.8403, 0.802, 0.0944], ["Zr", 0.4389, 0.2866, 0.1266], ["O", 0.3396, 0.3809, 0.2332], ["Zn", 0.1549, 0.0453, 0.9462], ["O", 0.1383, 0.1947, 0.8816], ["Zn", 0.3756, 0.373, 0.3948], ["O", 0.5048, 0.0235, 0.9365], ["Zn", 0.0289, 0.1899, 0.5723], ["Zn", 0.4954, 0.1212, 0.3567], ["Zn", 0.7555, 0.7008, 0.9925], ["O", 0.1688, 0.7865, 0.968], ["O", 0.0857, 0.7236, 0.7615], ["O", 0.2518, 0.0219, 0.0704], ["O", 0.5613, 0.414, 0.1379], ["Zr", 0.6698, 0.7011, 0.6191], ["O", 0.7142, 0.106, 0.5796], ["O", 0.6977, 0.0074, 0.8383], ["O", 0.1966, 0.2243, 0.5946], ["Zn", 0.6432, 0.7092, 0.3277], ["Zn", 0.4092, 0.0401, 0.7946], ["O", 0.9971, 0.9937, 0.9679], ["Zn", 0.5626, 0.5091, 0.9979], ["Zn", 0.2071, 0.3695, 0.646], ["O", 0.285, 0.8324, 0.6439], ["O", 0.3796, 0.1939, 0.7558], ["Zr", 0.6682, 0.1359, 0.9525], ["Zn", 0.2011, 0.1261, 0.7373], ["O", 0.6859, 0.0341, 0.0893], ["Zn", 0.9187, 0.7677, 0.7367], ["O", 0.4887, 0.964, 0.4065], ["O", 0.5386, 0.2303, 0.0014], ["O", 0.0622, 0.0805, 0.4464], ["O", 0.9129, 0.0553, 0.1867], ["O", 0.8534, 0.1625, 0.894], ["O", 0.6597, 0.8672, 0.5401], ["O", 0.4128, 0.8059, 0.8851], ["O", 0.669, 0.1188, 0.3529], ["Zn", 0.197, 0.7832, 0.5173], ["Zn", 0.9047, 0.414, 0.6207], ["Zn", 0.8863, 0.3159, 0.8701], ["O", 0.0515, 0.8554, 0.4827], ["Zn", 0.0876, 0.6836, 0.2396], ["O", 0.88, 0.9246, 0.6974], ["O", 0.884, 0.2503, 0.598], ["Zr", 0.7463, 0.397, 0.1701], ["O", 0.2494, 0.005, 0.3328], ["O", 0.4939, 0.7211, 0.5986], ["O", 0.9088, 0.4236, 0.2046], ["O", 0.5024, 0.6764, 0.2435], ["O", 0.9988, 0.3866, 0.9526], ["Zn", 0.7572, 0.1237, 0.2112], ["Zn", 0.3737, 0.8982, 0.3053], ["O", 0.4218, 0.1349, 0.2019], ["Zr", 0.147, 0.5829, 0.6907], ["Zn", 0.3787, 0.6537, 0.3563], ["Zn", 0.81, 0.5543, 0.3882], ["Zn", 0.005, 0.4812, 0.0841], ["Zn", 0.8035, 0.5504, 0.8426]]}, "run_times": ["r²SCAN and HSE06 on the channel's crystal in our DFT code (4 atoms): 11 s on 16 vCPUs (Intel Xeon).", "melt, quench and vibrations of the glass with PET-MAD, 6 runs (132 atoms): 3,112 to 4,442 s each on 4 vCPUs (AMD EPYC).", "r²SCAN relaxation of the glass in our DFT code, 6 runs (132 atoms): 168 to 598 s each on 16 vCPUs (AMD EPYC).", "levels of the glass in our DFT code, once with HSE06 and twice with dielectric-dependent PBE0, 6 runs (132 atoms): 470 to 1,193 s each on 16 vCPUs (AMD EPYC, Intel Xeon).", "melt and quench of the insulator on the channel with PET-MAD, 10 runs (309 atoms): 808 to 10,649 s each on 16 vCPUs (AMD EPYC, Intel Xeon).", "r²SCAN relaxation of the stack in our DFT code, 10 runs (399 atoms): 396 to 1,175 s each on 16 vCPUs (AMD EPYC, Intel Xeon)."]}